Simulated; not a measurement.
{"formula": "TlAgSO4", "space_group": "P6_3", "property": "refractive index and optical absorption", "method": {"name": "r²SCAN by independent particles, moved to HSE06's gap, without excitons, local fields, phonons or spin–orbit coupling", "program": "dft", "known_error": "In our tests on 54 crystals with direct gaps over 1.2 eV, it missed the refractive index measured below the gap by 3% on average, while Abbe numbers were about a quarter too high, and absorption near the edge was often only half the measured."}, "notes": ["If p, d or f levels of Tl form a band edge, spin–orbit coupling mixes them, which can brighten a weak or forbidden transition, though not one that parity forbids, and can shrink the spread between polarisations.", "The onsets share the error of HSE06's gap. In our tests on 56 compounds of Tl, Pb or Bi, HSE06 without spin–orbit coupling missed the measured gap by 0.5 eV on average, and was usually too wide.", "The remaining notes are on the crystal's structure and ground state.", "r²SCAN puts Cu's and Ag's filled d levels too high, so such a compound's gap is typically 0.8 to 1.5 eV too narrow, and can close.", "With spin–orbit coupling a gap in r²SCAN is usually too narrow, so it needn't be nearer the real one than the gap without."], "caution": "Some of these results are doubtful; see the notes after them.", "values": {"refractive_index_at_long_wavelengths": 1.77, "electronic_permittivity": 3.15, "refractive_index_at_589_nm": 1.8, "birefringence_at_long_wavelengths": 0.003, "birefringence_at_589_nm": 0.004, "abbe_number": 40, "onset_of_direct_absorption_at_1_per_μm_eV": 5.06, "onset_above_band_gap_eV": 0.31, "onset_of_direct_absorption_at_10_per_μm_eV": 5.56, "direct_absorption_at_589_nm_per_μm": 0, "efficiency_of_an_ideal_solar_cell_0.5_μm_thick_by_direct_absorption_percent": 0.0}, "structure": {"cell": {"a": 5.496, "c": 9.137}, "sites": [["Tl", "2a", 0, 0, 0], ["Ag", "2b", "1/3", "2/3", 0.2276], ["S", "2b", "1/3", "2/3", 0.7982], ["O", "2b", "1/3", "2/3", 0.9596], ["O", "6c", 0.1098, 0.7213, 0.743]], "relaxed_in": "r²SCAN", "starting_structure": "a calculated one, made by putting other elements into a structure from the Materials Project or the Crystallography Open Database and relaxing it with the learned potential PET-OMat"}, "ground_state": {"method": "r²SCAN", "program": "dft", "energy_above_hull_meV_per_atom": 19, "magnetic_order": "none"}, "notes_on_the_results": {"notes": ["Every transition is moved up by 1.22 eV, which makes the least direct gap 4.76 eV, as in HSE06. That is also its band gap.", "The transition across r²SCAN's least direct gap, at M, is weak: its Kane energy 2|p|²/m is 0.05 eV, as a mean over polarisations (0.07 across c and 0.01 along c). That is summed over the 2 transitions within about 0.03 eV of the lowest. The first transition at that point whose mean Kane energy is 1 eV or more lies 1.44 eV higher.", "Direct absorption that is under 1 per μm, but can still matter in a thick piece, begins at the least direct gap of 4.76 eV.", "Some polarisation reaches 1 per μm at 4.97 eV, and at 5.30 eV all of them do, a spread of 0.33 eV. By axis, it is first reached at 4.97 eV across c and 5.30 eV along c.", "Up to 12 eV, the mean ε₂, smoothed by 0.1 eV, has peaks of 4.7 at 8.5 eV and 3.2 at 10.0 eV.", "Spin–orbit coupling, which is left out, narrows the least direct gap by 0.17 eV, and may move the onsets by as much."]}, "run_times": {"this_property": ["HSE06 single point with band energies (14 atoms, 32 k-points, bands at 2 k-points): 46 s on 16 vCPUs (Intel Xeon).", "r²SCAN single point with independent-particle optics (14 atoms, 75 k-points, 111 bands, k·p interpolation between the k-points): 69 s on 4 vCPUs (Intel Xeon).", "r²SCAN single point with independent-particle optics (14 atoms, 75 k-points, 1 k-point for the optics, 27 empty bands): 23 s on 4 vCPUs (Intel Xeon).", "Together these used 18 vCPU-minutes."]}}